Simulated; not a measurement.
{"material": "Os on BAs(001)", "family": "semiconductors under one contact", "design": {"semiconductor": "BAs", "face": "(001)", "contact": "Os"}, "name": "Os on BAs(001)", "semiconductor": "BAs", "semiconductor_face": "(001)", "contact": "Os", "contact_structure": "hcp", "contact_space_group": "P6_3/mmc", "spin": "none, so any magnetic order is left out", "terminating_element": null, "segregated_element": null, "method": "Periodic cells of alternating semiconductor and contact, each with two interfaces and its own orientation of the contact, which takes the strain. The learned potential PET-MAD chose each cell's endings and arrangement. Our DFT code then relaxed all but the semiconductor's middle in r²SCAN (PAW, 480 eV). A barrier joins r²SCAN's Fermi level to the bulk's HSE06 band edges through the electrostatic potential in that middle, with spin–orbit coupling in the valence edge. It and the interface energy are means of the cell's two interfaces. The interface energy is against the bulk semiconductor and the strained contact, whose strain energy is the learned potential's, at the chemical potentials given, which are in the middle of any range that is left free, and against the pure element for any added atoms. That with no reservoir has each cell at the potentials that favour it least, of those that the two crystals allow. A relaxation has settled once its forces are under 0.12 eV/Å and the next step promises under 0.03 eV, or once they are under 0.35 eV/Å and two steps have gained under 0.03 eV.", "check_against_measurements": {"summary": "The calculated electron barriers were compared with 84 published values, for cleanly laid metals and a few silicides on 16 semiconductors, and their difference between two semiconductors under one contact was 0.42 eV off (root mean square), or 0.38 eV without two partly finished cases. Diamond, SiC, GaN and ZnO were then set aside, as their barriers had been 0.6 to 1.2 eV off in separate checks of changing the contact, and on the other eleven it was 0.30 eV off, against 0.58 eV for predicting none, with barriers that were 0.16 eV too low on average, and nearly 0.4 eV on ZnS, ZnTe and CdTe. The difference between two contacts on one III–V crystal was worse than predicting none, and so was that between two nitrides or other such compounds on Si or Ge. On Ge, counting a later comparison, six of the seven contacts that were calculated under 0.35 eV measure 0.49 to 0.60. The ordered alloys, InAs, GaSb, AlSb, AlP, BP, BAs, BeTe, CdSe, the polar faces of CdS, compound contacts on any of these but Si and Ge, hole barriers, interface energies and the effect of changing the face are unchecked.", "properties": {"electron barrier": {"bar": "missed, with an error in a change of 0.42 eV, against a bar of 0.40 and 1.50 for predicting no change, once two partly finished cases are counted", "least_change_taken_as_resolved": "0.45 eV"}}, "failed": {"a barrier's change between two contacts on one III–V crystal": "an error in a change of 0.22 eV, against a bar of 0.40 and 0.17 for predicting no change", "a barrier's change between two nitrides or other such compounds on Si or Ge": "an error in a change of 0.36 eV, against a bar of 0.40 and 0.26 for predicting no change"}}, "notes": ["with one cell, the barrier is that of the arrangement found, and another search could give a different one", "arsenic's chemical potential is against its layers as r²SCAN relaxed them, which lie much further apart than in grey arsenic", "every interface is clean and at 0 K; the search lets the outer 3 to 4 Å of each crystal mix, which for a reactive metal can take up most or all of the contact, as that may be only 11 Å thick", "the search is short and can miss the lowest arrangement, and the barriers have no image lowering or band bending", "the k-mesh is shifted to leave out the zone's centre, so states at a band's very edge aren't sampled; a negative barrier means that the Fermi level lies in the band, and its size is rough", "VASP supplied the band edges' small steps from the k-mesh to the true extrema, and the spin–orbit shift"], "caution": "Some of these results are doubtful; see the notes after them.", "electron_barrier_eV": 1.18, "hole_barrier_eV": 0.58, "hse06_band_gap_eV": 1.76, "interface_energy_J_per_m2": 1.73, "interface_energy_with_no_reservoir_J_per_m2": 1.8, "values_are": "means over the cells", "cells_without_a_result": 0, "barrier_standard_error_eV": 0.14, "barrier_standard_error_is": "from the 0.14 eV by which such a contact's cells usually scatter", "chemical_potentials_against_the_elements_eV": {"B": -0.1, "As": -0.1, "Os": 0.0}, "cells": [{"contact_face": "(0001)", "contact_strains_percent": [4.9, 0.9], "area_angstrom2": 68.7, "formula": "As54B48Os80", "electron_barrier_eV": 1.18, "hole_barrier_eV": 0.58, "interface_energy_J_per_m2": 1.73, "k_mesh": [4, 4, 1], "largest_force_eV_per_angstrom": 0.084, "relaxation_settled": true, "thickest_mixed_layer_angstrom": 0.0, "contact_atoms": 80, "contact_atoms_over_3.6_angstrom_from_the_semiconductors": 60, "structure_from_the_learned_potential": {"lattice_angstrom": [[3.384, 6.769, 0.0], [-6.769, 6.769, 0.0], [-0.771, 4.824, 38.144]], "species": ["Os", "Os", "Os", "Os", "Os", "Os", "Os", "Os", "Os", "Os", "Os", "Os", "Os", "Os", "Os", "Os", "Os", "Os", "Os", "Os", "As", "As", "As", "As", "As", "As", "B", "B", "B", "B", "B", "B", "As", "As", "As", "As", "As", "As", "B", "B", "B", "B", "B", "B", "As", "As", "As", "As", "As", "As", "B", "B", "B", "B", "B", "B", "As", "As", "As", "As", "As", "As", "B", "B", "B", "B", "B", "B", "As", "As", "As", "As", "As", "As", "B", "B", "B", "B", "B", "B", "As", "As", "As", "As", "As", "As", "B", "B", "B", "B", "B", "B", "As", "As", "As", "As", "As", "As", "B", "B", "B", "B", "B", "B", "As", "As", "As", "As", "As", "As", "B", "B", "B", "B", "B", "B", "As", "As", "As", "As", "As", "As", "Os", "Os", "Os", "Os", "Os", "Os", "Os", "Os", "Os", "Os", "Os", "Os", "Os", "Os", "Os", "Os", "Os", "Os", "Os", "Os", "Os", "Os", "Os", "Os", "Os", "Os", "Os", "Os", "Os", "Os", "Os", "Os", "Os", "Os", "Os", "Os", "Os", "Os", "Os", "Os", "Os", "Os", "Os", "Os", "Os", "Os", "Os", "Os", "Os", "Os", "Os", "Os", "Os", "Os", "Os", "Os", "Os", "Os", "Os", "Os"], "cartesian_positions_angstrom": [[-0.585, 7.337, -13.18], [-3.969, 10.721, -13.18], [-3.318, 7.991, -13.144], [0.066, 4.606, -13.144], [-1.222, 10.046, -13.137], [2.163, 6.662, -13.137], [0.732, 1.897, -13.084], [-2.652, 5.281, -13.084], [-1.919, 2.616, -13.064], [-5.304, 6.0, -13.064], [1.648, 5.065, -11.124], [-1.737, 8.45, -11.124], [0.908, 7.738, -11.102], [-2.476, 11.123, -11.102], [-1.018, 5.817, -11.102], [-4.402, 9.201, -11.102], [-3.715, 6.48, -10.912], [-0.331, 3.096, -10.912], [-3.174, 3.616, -10.892], [-6.558, 7.0, -10.892], [-3.45, 8.248, -9.044], [-0.066, 4.864, -9.044], [0.076, 8.66, -8.992], [-3.309, 12.045, -8.992], [-3.393, 5.074, -8.917], [-0.008, 1.69, -8.918], [1.697, 5.072, -7.849], [-1.688, 8.457, -7.849], [-5.088, 8.443, -7.738], [-1.703, 5.059, -7.739], [-1.679, 1.718, -7.712], [-5.064, 5.102, -7.712], [-5.052, 10.163, -6.604], [-1.667, 6.778, -6.605], [-1.718, 10.143, -6.601], [1.666, 6.758, -6.601], [-1.69, 3.392, -6.531], [-5.074, 6.776, -6.531], [-6.786, 6.764, -5.382], [0.018, 3.394, -5.382], [-0.0, 6.77, -5.383], [-3.402, 3.378, -5.382], [-3.366, 6.78, -5.381], [-3.384, 10.155, -5.383], [0.0, 1.694, -4.19], [0.003, 5.081, -4.186], [-0.001, 8.461, -4.186], [-3.384, 5.079, -4.191], [-3.382, 8.466, -4.185], [-3.386, 11.846, -4.186], [-5.077, 5.077, -2.992], [-5.077, 8.461, -2.992], [1.692, 5.077, -2.992], [-1.692, 1.692, -2.992], [-1.692, 5.077, -2.992], [-1.692, 8.461, -2.992], [-5.077, 6.769, -1.795], [-5.077, 10.154, -1.795], [1.692, 6.769, -1.795], [-1.692, 3.384, -1.795], [-1.692, 6.769, -1.795], [-1.692, 10.154, -1.795], [-3.384, 3.384, -0.598], [-3.384, 6.769, -0.598], [-3.384, 10.154, -0.598], [-6.769, 6.769, -0.598], [0.0, 3.384, -0.598], [0.0, 6.769, -0.598], [-3.384, 5.077, 0.598], [-3.384, 8.461, 0.598], [-3.384, 11.846, 0.598], [0.0, 1.692, 0.598], [0.0, 5.077, 0.598], [0.0, 8.461, 0.598], [-1.692, 1.692, 1.795], [-1.692, 5.077, 1.795], [-1.692, 8.461, 1.795], [-5.077, 5.077, 1.795], [-5.077, 8.461, 1.795], [1.692, 5.077, 1.795], [-1.692, 3.384, 2.992], [-1.692, 6.769, 2.992], [-1.692, 10.154, 2.992], [-5.077, 6.769, 2.992], [-5.077, 10.154, 2.992], [1.692, 6.769, 2.992], [-6.767, 6.767, 4.19], [-0.004, 3.382, 4.19], [-0.0, 6.768, 4.185], [-3.382, 3.383, 4.19], [-3.388, 6.767, 4.19], [-3.385, 10.152, 4.185], [-0.002, 1.69, 5.388], [0.002, 5.079, 5.379], [-0.004, 8.457, 5.381], [-3.384, 5.075, 5.388], [-3.382, 8.464, 5.38], [-3.389, 11.841, 5.381], [-1.682, 5.094, 6.578], [-5.068, 8.477, 6.577], [1.682, 8.44, 6.58], [-1.703, 11.824, 6.578], [-1.694, 8.458, 6.581], [1.689, 5.073, 6.581], [-1.689, 3.385, 7.726], [-5.073, 6.769, 7.726], [1.679, 6.74, 7.799], [-1.706, 10.125, 7.799], [-1.686, 6.791, 7.802], [1.699, 3.405, 7.801], [-3.362, 3.395, 8.909], [-6.746, 6.78, 8.908], [-0.022, 3.366, 8.932], [-3.407, 6.75, 8.932], [-0.006, 6.767, 9.05], [-3.391, 10.152, 9.05], [-0.004, 1.68, 10.116], [-3.388, 5.065, 10.116], [-3.188, 11.923, 10.186], [0.196, 8.538, 10.186], [-0.217, 4.999, 10.236], [-3.602, 8.383, 10.236], [-1.469, 1.897, 12.087], [-4.853, 5.282, 12.087], [-5.365, 8.128, 12.108], [-1.98, 4.744, 12.108], [2.656, 5.98, 12.295], [-0.729, 9.365, 12.295], [-2.646, 7.44, 12.3], [0.739, 4.056, 12.3], [-3.399, 10.105, 12.324], [-0.014, 6.72, 12.324], [-5.851, 6.539, 14.258], [-2.467, 3.154, 14.258], [-3.186, 5.806, 14.279], [0.198, 2.422, 14.279], [1.584, 7.237, 14.331], [-1.8, 10.622, 14.331], [-0.478, 5.141, 14.339], [-3.862, 8.526, 14.339], [-4.511, 11.262, 14.375], [-1.127, 7.877, 14.375], [-4.731, 5.406, 16.463], [-5.429, 8.086, 16.46], [-1.346, 2.022, 16.463], [-3.371, 10.121, 16.475], [0.661, 4.008, 16.466], [-2.045, 4.701, 16.46], [2.734, 6.092, 16.467], [0.014, 6.737, 16.475], [-2.723, 7.393, 16.466], [-0.65, 9.476, 16.467], [-5.865, 6.528, 18.61], [0.219, 2.458, 18.606], [-2.481, 3.144, 18.61], [-4.517, 11.267, 18.59], [-0.461, 5.164, 18.596], [-3.166, 5.842, 18.606], [1.583, 7.21, 18.602], [-1.132, 7.882, 18.59], [-3.846, 8.549, 18.596], [-1.801, 10.594, 18.602], [-4.732, 5.389, 20.749], [-5.405, 8.104, 20.742], [-1.348, 2.004, 20.749], [-3.387, 10.126, 20.728], [0.684, 4.04, 20.731], [-2.02, 4.72, 20.742], [2.704, 6.06, 20.738], [-0.002, 6.741, 20.728], [-2.7, 7.425, 20.731], [-0.68, 9.445, 20.738], [-5.879, 6.532, 22.863], [0.247, 2.486, 22.874], [-2.495, 3.148, 22.863], [-4.526, 11.247, 22.878], [-0.437, 5.177, 22.876], [-3.138, 5.871, 22.874], [1.547, 7.181, 22.87], [-1.142, 7.863, 22.878], [-3.822, 8.562, 22.876], [-1.837, 10.566, 22.87]]}, "structure_relaxed_in_r2scan": {"lattice_angstrom": [[3.384, 6.769, 0.0], [-6.769, 6.769, 0.0], [-0.762, 4.829, 38.093]], "species": ["Os", "Os", "Os", "Os", "Os", "Os", "Os", "Os", "Os", "Os", "Os", "Os", "Os", "Os", "Os", "Os", "Os", "Os", "Os", "Os", "As", "As", "As", "As", "As", "As", "B", "B", "B", "B", "B", "B", "As", "As", "As", "As", "As", "As", "B", "B", "B", "B", "B", "B", "As", "As", "As", "As", "As", "As", "B", "B", "B", "B", "B", "B", "As", "As", "As", "As", "As", "As", "B", "B", "B", "B", "B", "B", "As", "As", "As", "As", "As", "As", "B", "B", "B", "B", "B", "B", "As", "As", "As", "As", "As", "As", "B", "B", "B", "B", "B", "B", "As", "As", "As", "As", "As", "As", "B", "B", "B", "B", "B", "B", "As", "As", "As", "As", "As", "As", "B", "B", "B", "B", "B", "B", "As", "As", "As", "As", "As", "As", "Os", "Os", "Os", "Os", "Os", "Os", "Os", "Os", "Os", "Os", "Os", "Os", "Os", "Os", "Os", "Os", "Os", "Os", "Os", "Os", "Os", "Os", "Os", "Os", "Os", "Os", "Os", "Os", "Os", "Os", "Os", "Os", "Os", "Os", "Os", "Os", "Os", "Os", "Os", "Os", "Os", "Os", "Os", "Os", "Os", "Os", "Os", "Os", "Os", "Os", "Os", "Os", "Os", "Os", "Os", "Os", "Os", "Os", "Os", "Os"], "cartesian_positions_angstrom": [[-0.602, 7.306, -13.186], [-3.987, 10.69, -13.186], [-3.314, 7.992, -13.151], [0.071, 4.608, -13.151], [-1.244, 10.041, -13.148], [2.14, 6.656, -13.148], [0.756, 1.898, -13.095], [-2.628, 5.283, -13.095], [-1.91, 2.616, -13.076], [-5.295, 6.001, -13.076], [1.667, 5.052, -11.148], [-1.717, 8.436, -11.148], [0.908, 7.762, -11.141], [-2.477, 11.146, -11.141], [-0.969, 5.793, -11.122], [-4.354, 9.178, -11.122], [-3.677, 6.498, -10.909], [-0.293, 3.113, -10.909], [-3.183, 3.61, -10.903], [-6.567, 6.995, -10.903], [-3.49, 8.269, -9.014], [-0.105, 4.884, -9.014], [0.102, 8.656, -8.996], [-3.282, 12.041, -8.996], [-3.389, 5.083, -8.916], [-0.004, 1.699, -8.916], [1.694, 5.072, -7.889], [-1.69, 8.457, -7.889], [-5.099, 8.433, -7.725], [-1.714, 5.048, -7.725], [-1.672, 1.724, -7.716], [-5.056, 5.108, -7.716], [-5.054, 10.165, -6.607], [-1.67, 6.78, -6.607], [-1.721, 10.142, -6.61], [1.663, 6.758, -6.61], [-1.693, 3.386, -6.516], [-5.078, 6.77, -6.516], [-6.792, 6.755, -5.378], [0.018, 3.399, -5.375], [-0.002, 6.768, -5.385], [-3.407, 3.37, -5.378], [-3.366, 6.784, -5.375], [-3.386, 10.153, -5.385], [-0.001, 1.692, -4.19], [0.004, 5.082, -4.183], [-0.005, 8.456, -4.184], [-3.386, 5.077, -4.19], [-3.381, 8.467, -4.183], [-3.389, 11.841, -4.184], [-5.077, 5.077, -2.992], [-5.077, 8.461, -2.992], [1.692, 5.077, -2.992], [-1.692, 1.692, -2.992], [-1.692, 5.077, -2.992], [-1.692, 8.461, -2.992], [-5.077, 6.769, -1.795], [-5.077, 10.154, -1.795], [1.692, 6.769, -1.795], [-1.692, 3.384, -1.795], [-1.692, 6.769, -1.795], [-1.692, 10.154, -1.795], [-3.384, 3.384, -0.598], [-3.384, 6.769, -0.598], [-3.384, 10.154, -0.598], [-6.769, 6.769, -0.598], [0.0, 3.384, -0.598], [0.0, 6.769, -0.598], [-3.384, 5.077, 0.598], [-3.384, 8.461, 0.598], [-3.384, 11.846, 0.598], [0.0, 1.692, 0.598], [0.0, 5.077, 0.598], [0.0, 8.461, 0.598], [-1.692, 1.692, 1.795], [-1.692, 5.077, 1.795], [-1.692, 8.461, 1.795], [-5.077, 5.077, 1.795], [-5.077, 8.461, 1.795], [1.692, 5.077, 1.795], [-1.692, 3.384, 2.992], [-1.692, 6.769, 2.992], [-1.692, 10.154, 2.992], [-5.077, 6.769, 2.992], [-5.077, 10.154, 2.992], [1.692, 6.769, 2.992], [-6.765, 6.768, 4.189], [-0.004, 3.383, 4.19], [0.001, 6.767, 4.183], [-3.38, 3.383, 4.189], [-3.389, 6.767, 4.19], [-3.384, 10.152, 4.183], [0.0, 1.69, 5.39], [0.005, 5.08, 5.38], [-0.005, 8.454, 5.381], [-3.385, 5.074, 5.39], [-3.379, 8.464, 5.38], [-3.389, 11.839, 5.38], [-1.677, 5.094, 6.574], [-5.061, 8.478, 6.575], [1.678, 8.436, 6.577], [-1.706, 11.82, 6.577], [-1.692, 8.457, 6.583], [1.693, 5.073, 6.583], [-1.691, 3.382, 7.717], [-5.076, 6.766, 7.717], [1.681, 6.738, 7.808], [-1.703, 10.122, 7.809], [-1.681, 6.789, 7.807], [1.703, 3.404, 7.807], [-3.354, 3.403, 8.919], [-6.739, 6.788, 8.919], [-0.029, 3.359, 8.926], [-3.414, 6.744, 8.926], [-0.003, 6.766, 9.087], [-3.388, 10.15, 9.087], [0.006, 1.686, 10.12], [-3.378, 5.071, 10.12], [-3.189, 11.944, 10.199], [0.196, 8.559, 10.199], [-0.189, 4.967, 10.218], [-3.573, 8.352, 10.218], [-1.474, 1.894, 12.103], [-4.859, 5.279, 12.103], [-5.341, 8.181, 12.112], [-1.956, 4.797, 12.112], [2.677, 5.992, 12.343], [-0.708, 9.376, 12.343], [-2.66, 7.502, 12.332], [0.725, 4.118, 12.332], [-3.412, 10.131, 12.35], [-0.027, 6.746, 12.35], [-5.846, 6.553, 14.278], [-2.462, 3.169, 14.278], [-3.18, 5.841, 14.307], [0.205, 2.456, 14.307], [1.583, 7.225, 14.349], [-1.802, 10.61, 14.349], [-0.468, 5.159, 14.364], [-3.852, 8.543, 14.364], [-4.53, 11.253, 14.398], [-1.146, 7.868, 14.398], [-4.737, 5.405, 16.451], [-5.436, 8.092, 16.452], [-1.353, 2.021, 16.451], [-3.378, 10.118, 16.465], [0.65, 4.008, 16.469], [-2.052, 4.707, 16.452], [2.73, 6.089, 16.459], [0.007, 6.734, 16.465], [-2.735, 7.393, 16.469], [-0.654, 9.474, 16.459], [-5.867, 6.525, 18.594], [0.219, 2.457, 18.597], [-2.482, 3.141, 18.594], [-4.524, 11.263, 18.58], [-0.464, 5.16, 18.595], [-3.165, 5.842, 18.597], [1.58, 7.203, 18.582], [-1.139, 7.879, 18.58], [-3.849, 8.544, 18.595], [-1.805, 10.587, 18.582], [-4.74, 5.381, 20.715], [-5.42, 8.095, 20.72], [-1.356, 1.996, 20.715], [-3.395, 10.118, 20.701], [0.674, 4.032, 20.716], [-2.035, 4.71, 20.72], [2.698, 6.053, 20.709], [-0.011, 6.733, 20.701], [-2.711, 7.417, 20.716], [-0.686, 9.438, 20.709], [-5.882, 6.522, 22.837], [0.243, 2.485, 22.844], [-2.497, 3.138, 22.837], [-4.51, 11.245, 22.849], [-0.433, 5.173, 22.855], [-3.142, 5.869, 22.844], [1.552, 7.172, 22.827], [-1.125, 7.86, 22.849], [-3.818, 8.558, 22.855], [-1.832, 10.557, 22.827]]}}], "notes_on_the_results": {"notes": ["in cell 1 the two interfaces together are rich in the semiconductor's anions, as the search could choose among a face's endings and add atoms; a real contact with fewer to draw on could have another barrier", "the search could add or remove atoms at the chemical potentials given, as if from a reservoir, and the interface energy includes what that gained; had the two crystals been their only source, with pure elements left over, the same cells would give 1.80 J/m², or less if those elements reacted in turn"]}, "run_times": ["structure search with the learned potential PET-MAD, 2 runs (168 to 182 atoms): 1,194 to 1,208 s each on 16 vCPUs (AMD EPYC).", "r²SCAN relaxation in our DFT code (182 atoms): 196 s on 16 vCPUs (AMD EPYC).", "r²SCAN single point in our DFT code (182 atoms): 607 s on 60 vCPUs (Intel Xeon)."]}